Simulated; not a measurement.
{"formula": "NaBaAgH4", "space_group": "P3m1", "property": "band gap", "method": {"name": "HSE06, without phonons or spin–orbit coupling, but for the values that name the coupling", "program": "dft", "known_error": "In our tests on 80 compounds of Cu or Ag, HSE06 missed the measured gap by 0.35 eV on average, and was usually too narrow."}, "notes": ["HSE06's band edges were sought on its k-mesh, at points where the ground state's bands lie at or near their edges, and where its own levels pointed to a narrower gap. So a place that symmetry doesn't fix is usually taken from those bands, and is only rough.", "Coordinates of k are in the reciprocal axes of the conventional cell."], "values": {"band_gap_eV": 3.28, "gap_type": "indirect", "valence_top_at": "near k = (0.06, 0.06, 0)", "conduction_bottom_at": "M", "least_direct_gap_eV": 3.65, "least_direct_gap_at": "near k = (0.12, 0.12, 0)", "band_gap_with_spin_orbit_eV": 3.27}, "structure": {"cell": {"a": 5.72, "c": 7.674}, "sites": [["Na", "1a", 0, 0, 0], ["Na", "1b", "1/3", "2/3", 0.1896], ["Ba", "1a", 0, 0, 0.4818], ["Ba", "1c", "2/3", "1/3", 0.8479], ["Ag", "1b", "1/3", "2/3", 0.7128], ["Ag", "1c", "2/3", "1/3", 0.2794], ["H", "1b", "1/3", "2/3", 0.4818], ["H", "1c", "2/3", "1/3", 0.5099], ["H", "3d", 0.1619, 0.8381, 0.7973], ["H", "3d", 0.8318, 0.1682, 0.1794]], "relaxed_in": "r²SCAN", "starting_structure": "a calculated one, made by putting other elements into a structure from the Materials Project or the Crystallography Open Database and relaxing it with the learned potential PET-OMat"}, "ground_state": {"method": "r²SCAN", "program": "dft", "energy_above_hull_meV_per_atom": 36, "band_gap_eV": 2.79, "magnetic_order": "none"}, "notes_on_the_results": {"notes": ["The gap with spin–orbit coupling is HSE06's, less the 0.01 eV that the coupling takes from the gap in r²SCAN on this structure."]}, "run_times": {"this_property": ["HSE06 single point with band energies (14 atoms, 48 k-points, bands at 5 k-points): 31 s on 16 vCPUs (Intel Xeon Platinum 8488C).", "r²SCAN+SOC single point with band energies (14 atoms, 48 k-points, with a search for the band edges over many further k-points): 23 s on 16 vCPUs (Intel Xeon).", "Together these used 14 vCPU-minutes.", "Of these, the runs added for a study of the band edges with spin–orbit coupling (methods run: r²SCAN+SOC) used 6.1 vCPU-minutes.", "A calculation may also rest on runs that weren't added for it."]}}